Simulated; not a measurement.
{"formula": "K3TlU2Se6", "space_group": "C2/m", "property": "a calculation that gave no result", "of": {"calculation": "a calculation of field gradients", "settings": {"element": "K", "spin_orbit": false}}, "method": {"name": "a calculation of field gradients, for the crystal as relaxed in r²SCAN+rVV10", "program": "dft"}, "notes": ["The remaining notes are on the crystal's structure and ground state.", "A partly filled 5f shell has several states in r²SCAN, and a calculation can end in one that is up to 0.1 eV per atom above the lowest, with another gap and another ranking of the magnetic orders.", "The ground state's moments on uranium are the spins alone, without the orbital moments that spin–orbit coupling brings. The real moments on uranium, and their order, may be quite different, or they may vanish.", "r²SCAN puts the filled 5f levels of uranium too high and the empty ones too low, so the real gap may be much wider than r²SCAN's.", "r²SCAN+rVV10 can choose the wrong magnetic order, or give one to a crystal that really has none."], "caution": "The crystal's structure or ground state is in some doubt; see the notes after the results.", "structure": {"cell": {"a": 19.234, "b": 4.317, "c": 9.143, "beta": 103.29}, "sites": [["K", "2a", 0, 0, 0], ["K", "4i", 0.3479, 0, 0.6592], ["Tl", "2c", 0, 0, 0.5], ["U", "4i", 0.3312, 0, 0.1663], ["Se", "4i", 0.1747, 0, 0.6314], ["Se", "4i", 0.177, 0, 0.0598], ["Se", "4i", 0.4746, 0, 0.2352]], "relaxed_in": "r²SCAN+rVV10", "starting_structure": "a calculated one from the Alexandria database"}, "ground_state": {"method": "r²SCAN+rVV10", "program": "dft", "energy_above_hull_meV_per_atom": 27, "magnetic_order": "ferromagnetic", "kind_of_order_is_decided_in_this_method": false}, "notes_on_the_results": {"notes": ["The electrons settled in another state when they were calculated again.", "The remaining notes are on the crystal's structure and ground state.", "The magnetic order is undecided, since an order that lay near or below parallel spins in rougher runs has no final run on this structure.", "Relaxing the crystal in its magnetic order failed or led to another order, so its structure is not its own minimum.", "A distortion to a lower symmetry strains the crystal by up to 0.3%, which is averaged out in the structure that is given."]}, "run_times": {"this_calculation": ["r²SCAN+rVV10 single point with electric field gradients (24 atoms, 144 k-points, spin-polarised): 34 min on 32 vCPUs (Intel Xeon).", "r²SCAN+rVV10 single point with electric field gradients (24 atoms, 144 k-points, spin-polarised): 21 min on 16 vCPUs (Intel Xeon).", "Together these used 24 vCPU-hours."]}}